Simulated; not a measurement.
{"formula": "TcHBrCl6", "space_group": "P1", "property": "altermagnetism and spin splitting", "method": {"name": "r²SCAN+rVV10", "program": "dft", "known_error": "Its classing of a given order agreed with a second analysis for all 137 antiferromagnets in our tests, so it is as sure as the calculated order and structure."}, "notes": ["The remaining notes are on the crystal's structure and ground state.", "Without a U, the gap in r²SCAN+rVV10 of a compound with moments on an open d shell can be several times too narrow.", "r²SCAN+rVV10 can choose the wrong magnetic order, or give one to a crystal that really has none."], "caution": "The crystal's structure or ground state is in some doubt; see the notes after the results.", "structure": {"cell": {"a": 6.146, "b": 6.155, "c": 7.194, "alpha": 89.15, "beta": 86.91, "gamma": 59.92}, "sites": [["Tc", "1a", 0, 0, 0], ["H", "1a", 0.5011, 0.0166, 0.0292], ["Br", "1a", 0.8277, 0.3262, 0.504], ["Cl", "1a", 0.0105, 0.7125, 0.802], ["Cl", "1a", 0.2544, 0.7221, 0.2095], ["Cl", "1a", 0.3276, 0.015, 0.8346], ["Cl", "1a", 0.6339, 0.0211, 0.1794], ["Cl", "1a", 0.683, 0.338, 0.8213], ["Cl", "1a", 0.957, 0.3472, 0.1878]], "relaxed_in": "r²SCAN+rVV10", "starting_structure": "a calculated one from the Alexandria database"}, "values": {"is_altermagnet": false, "largest_spin_moment_within_a_sphere_μB": 1.85}, "ground_state": {"method": "r²SCAN+rVV10", "program": "dft", "energy_above_hull_meV_per_atom": 32, "magnetic_order": "antiferromagnetic"}, "notes_on_the_results": {"notes": ["In the calculated order, spins are opposed in 2/3 of the Tc–Tc pairs at 6.15 Å and in all at 7.19 Å. The real crystal's pattern can be another.", "It isn't an altermagnet, since a translation takes one spin's atoms to the other's, which makes the two spins' bands the same at every k-point. None of the orders that were searched is one.", "The remaining notes are on the crystal's structure and ground state.", "The crystal's relaxation moved far from the starting structure."]}}